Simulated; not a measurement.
{"formula": "AlP", "space_group": "F-43m", "property": "core-level shift in X-ray photoemission", "of": {"line": "Al 2p", "reference": "aluminium, in space group 225"}, "method": {"name": "r²SCAN without spin–orbit coupling, with a core electron taken out of one atom in a supercell of 32 atoms, and the valence electrons relaxed (ΔSCF). Our own script subtracts the reference crystal's result", "program": "VASP 6.6.1, with our DFT code and pydefect 0.10.1 for a charged supercell's images", "known_error": "In our tests on 31 lines of mostly covalent crystals with a gap and no oxygen or halogen, it missed the measured shifts by 0.3 eV on average, usually too high, and by about 0.9 in diamond, AlN and ZnS, while in ionic oxides most shifts were about 1 eV too high."}, "notes": ["The hole leaves the supercell charged. The screening part includes a correction of +0.33 eV for its periodic images, with the electrons' permittivity of 7.3 that our DFT code gives in r²SCAN.", "Counted from the valence band's top, as the known error's measurements of such crystals are too, a shift tells as much of that top as of the atom's charge. Counted from the Fermi level, as most spectra are, the line would lie higher by up to that top's real distance from the conduction band. The top is r²SCAN's, whose error differs between kinds of state, so a small shift between two crystals with unlike tops may be the functional's.", "A positive shift is a higher binding energy than the reference's. The initial-state part is from the level's depth in the ground state, and the screening part is positive where the hole is screened less well than in the reference. Satellites, vibrations and surfaces are left out.", "The level's depth is from the crystal's own cell, and the screening part from two runs of the supercell with the same settings, with the hole and without. There the hole's atom is a species of its own, and the others may have softer PAW files.", "The reference was calculated at its measured structure.", "The remaining notes are on the crystal's structure and ground state.", "The gap in r²SCAN is typically 20 to 30% too narrow, by our tests."], "values": {"binding_energy_from_the_valence_band_top_eV": 72.36, "binding_energy_shift_eV": -0.34, "initial_state_part_eV": -1.17, "screening_part_eV": 0.82, "counted_from": "the valence band's top", "reference_counted_from": "the Fermi level"}, "structure": {"cell": {"a": 5.479}, "sites": [["Al", "4a", 0, 0, 0], ["P", "4c", 0.25, 0.25, 0.25]], "relaxed_in": "r²SCAN", "starting_structure": "a measured one from the Crystallography Open Database"}, "ground_state": {"method": "r²SCAN", "program": "our DFT code", "energy_above_hull_meV_per_atom": 0, "magnetic_order": "none"}, "run_times": {"this_property": ["Our DFT code, r²SCAN DFPT permittivity and Born charges with their ground state (2 atoms, 432 k-points, 432-point k-mesh for the density and further k-points of its own for the field's response): 4 s on 4 vCPUs (AMD EPYC).", "pydefect, image-charge correction: 2 s on 4 vCPUs (AMD EPYC).", "Its runs, timed or not, include those on its reference."]}}